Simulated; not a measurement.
{"material": "amorphous C₉₀Si₁₀ at 2.062 g/cm³", "nominal_atomic_percent": {"C": 90.0, "Si": 10.0}, "how_its_cells_were_made": "Learned potentials (NEPs) cooled 6 melts of about 100 atoms (starting temperature 4100 to 4700 K) at 38 to 650 K/ps, at the stated density. Of several coolings of each, the amorphous one of lowest energy was annealed by the learned potential PET-MAD. The amorphous ones were 4 from NEP89. VASP, in r²SCAN+rVV10 without spin, then relaxed each glass's atoms at 0 K. Springs hindered gas molecules from forming while it was hot. The density is an input. So fast a quench leaves far more dangling bonds than a real film has, and the composition may really crystallise or unmix.", "cell": "Number 3 of 4. One cell's values scatter about the glass's.", "atoms_in_the_cell": {"C": 90, "Si": 10}, "structure": {"method": "A learned potential's quench, last relaxed in r²SCAN+rVV10 by our DFT code.", "cubic_cell_side_angstrom": 10.312, "positions_angstrom": {"C": [[4.42, 9.08, 8.17], [2.39, 7.85, 3.91], [1.3, 8.09, 3.01], [6.76, 3.7, 2.69], [0.84, 8.49, 5.69], [4.98, 8.93, 6.73], [2.93, 8.09, 10.06], [5.93, 9.2, 4.57], [5.68, 2.24, 5.24], [4.21, 0.92, 9.5], [5.71, 0.2, 1.05], [3.5, 2.54, 4.05], [10.02, 8.42, 4.84], [0.61, 3.49, 2.44], [5.72, 5.98, 5.79], [7.02, 8.85, 9.72], [0.89, 2.16, 9.15], [9.49, 1.41, 7.56], [1.0, 9.35, 6.77], [8.65, 1.08, 0.47], [4.27, 2.44, 5.26], [0.83, 2.95, 6.62], [0.03, 8.35, 3.48], [6.84, 9.6, 3.44], [4.71, 4.59, 7.51], [2.05, 7.85, 5.24], [7.17, 5.9, 1.08], [4.12, 2.31, 2.78], [2.04, 2.65, 5.89], [3.36, 2.42, 6.38], [6.22, 0.24, 2.42], [6.59, 7.54, 9.77], [6.18, 6.53, 1.98], [6.84, 5.34, 6.28], [4.85, 8.03, 4.48], [4.22, 8.0, 9.43], [5.96, 9.85, 10.12], [3.46, 4.18, 7.94], [3.74, 7.82, 3.42], [2.59, 5.31, 7.64], [2.27, 2.19, 0.9], [3.55, 1.92, 1.48], [6.52, 2.5, 6.32], [3.91, 7.63, 2.02], [5.76, 2.36, 0.45], [0.35, 2.19, 7.82], [8.17, 9.22, 3.64], [6.98, 4.87, 3.54], [8.72, 8.89, 4.99], [3.29, 6.2, 6.79], [0.47, 8.7, 0.86], [5.11, 7.22, 1.35], [0.54, 8.72, 9.76], [0.17, 5.31, 8.44], [10.29, 3.88, 5.98], [5.66, 6.71, 4.52], [4.93, 10.14, 9.11], [8.41, 9.51, 6.22], [3.28, 1.83, 8.91], [7.23, 10.11, 6.54], [4.27, 8.18, 5.87], [0.12, 4.0, 4.62], [3.02, 7.57, 6.32], [7.3, 6.31, 10.08], [9.31, 8.99, 2.74], [1.11, 3.44, 3.81], [2.16, 2.83, 4.46], [9.63, 4.13, 2.49], [6.05, 9.54, 5.93], [1.83, 8.46, 9.26], [4.59, 5.71, 6.66], [8.81, 10.06, 0.54], [8.16, 4.88, 4.34], [9.63, 9.27, 1.44], [9.58, 8.85, 9.04], [2.8, 7.9, 1.14], [9.37, 4.44, 3.81], [1.52, 8.2, 1.65], [1.02, 2.76, 1.36], [6.21, 6.12, 3.39], [8.45, 3.56, 10.14], [8.41, 9.18, 9.77], [9.24, 5.1, 7.87], [5.21, 7.48, 10.22], [4.66, 1.36, 0.57], [8.1, 5.09, 5.72], [9.2, 4.64, 6.55], [3.43, 2.69, 7.82], [2.15, 2.12, 9.76], [1.34, 5.45, 8.12]], "Si": [[2.51, 8.84, 7.65], [8.09, 4.27, 1.47], [7.37, 2.06, 9.78], [9.74, 9.86, 7.48], [6.36, 3.97, 7.47], [9.92, 2.42, 0.17], [5.26, 3.7, 1.55], [7.85, 4.89, 9.01], [7.64, 1.46, 7.34], [5.98, 1.93, 3.29]]}}, "density": {"method": "It's an input.", "g_per_cm3": 2.06}, "pressure": {"method": "The static pressure at that density, in r²SCAN+rVV10 by our DFT code.", "known_error": "It was within 1.5 GPa of VASP's in 19 films. It depends on the quench, and isn't a prediction of a deposited film's stress.", "gpa": 0.6}, "thermal_conductivity": {"method": "Calculated by the harmonic theory of Allen and Feldman, in r²SCAN+rVV10 without spin, by our plane-wave PAW DFT code. That relaxed the cell's atoms again at its volume, to 0.003 eV/Å, and found its force constants by perturbation theory, at 500 eV and the k-point (¼, ¼, ¼). They were interpolated to 4×4×4 wavevectors. The long-ranged forces of the Born charges are left out in this cell, where the filled and empty levels at that k-point, which may be a defect's, lie within 0.5 eV, and the levels there are smeared by 0.05 eV. A mode's diffusivity sums its couplings to the others by the heat flux, and we gave that sum's delta function a Gaussian's standard deviation of 2.4 meV, which is four spacings of the lower half of the modes. The modes have Bose–Einstein statistics, and the structure is frozen at every temperature. Anharmonicity, the long free paths of sound waves, any electrons' heat and a film's interfaces are left out.", "known_error": "It failed its check, and can read far too low. For 17 films of silicon nitride, silicon and carbon at room temperature, it gave a median 0.7 of the measured value, and 0.4 to 1.0 for eight in ten. It told them apart no better than one constant does. Hydrogenated silicon came out at a third of the measured value, and a bulk diamond-like carbon at under a tenth. Three carbon films read 0.8 to 1.5 at room temperature, and 0.4 to 0.9 at 100 K.", "at_300_k_w_per_m_k": 1.34, "along_x_y_and_z_at_300_k_w_per_m_k": [1.92, 0.626, 1.47], "by_temperature_w_per_m_k": {"100 K": 0.425, "150 K": 0.713, "200 K": 0.964, "250 K": 1.17, "300 K": 1.34, "400 K": 1.58, "500 K": 1.74, "600 K": 1.84}}, "notes_on_the_results": {"remarks": ["2 of the 6 melts ended with crystallites or stacked layers, and are left out."]}, "run_times": ["r²SCAN+rVV10 relaxation, perturbation theory and Allen–Feldman sums in our DFT code (100 atoms): 410 s on 16 vCPUs (AMD EPYC)."]}